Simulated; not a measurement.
{"formula": "Y2NbPd9", "space_group": "P4/mmm", "property": "optical response and colour of a metal", "method": {"name": "r²SCAN", "program": "dft", "known_error": "In our tests on 21 metals, its reflectance near 633 nm missed the measured one by 4 percentage points in the median, but by 19 to 28 in copper, TiN and AuAl₂, and in an earlier test by 38 in VN."}, "notes": ["The spectrum is that of independent particles, without local fields or spin–orbit coupling. The free electrons' damping isn't calculated, but taken as 0.1 eV. The transitions between bands are smeared by 0.1 eV, and their lifetimes, which would smooth peaks and dips, are left out.", "A reflectance is a flat surface's at normal incidence, and the colour is that of its mirror reflection in daylight. They and ε are means over polarisations. The film is free-standing and has that mean ε, and the sunlight is AM1.5G. The sphere is far smaller than the wavelength, and a value for a range is a mean over photon energy. The dip is the lowest clear local minimum from 390 to 750 nm, and its place is only rough.", "The lowest plasmon is taken as the first energy at which ε₁ rises through zero with an ε₂ under 2, or under 5 if that zero is sharp. The strongest peak of energy loss can lie far higher. Over 8 eV ε₁ often grazes zero, so the plasmon can be many eV wide, and another zero could have counted. Its energy hasn't been tested against measurement."], "structure": {"cell": {"a": 4.036, "c": 12.142}, "sites": [["Y", "2g", 0, 0, 0.3332], ["Nb", "1a", 0, 0, 0], ["Pd", "1c", 0.5, 0.5, 0], ["Pd", "2e", 0, 0.5, 0.5], ["Pd", "2h", 0.5, 0.5, 0.3263], ["Pd", "4i", 0, 0.5, 0.1532]], "relaxed_in": "r²SCAN", "starting_structure": "a calculated one from the Alexandria database"}, "values": {"unscreened_plasma_energy_of_free_electrons_eV": 3.2, "least_unscreened_plasma_energy_over_polarisations_eV": 3.13, "polarisation_of_plasmon_and_onset": "none, as they are those of the mean ε", "lowest_plasmon_eV": 9.53, "interband_onset_eV": null, "reflectance_percent": {"450 nm": 53, "550 nm": 53, "633 nm": 60, "650 nm": 61}, "permittivity_at_633_nm": {"ε1": 4.1, "ε2": 34}, "dip_in_reflectance": {"wavelength_nm": 520, "reflectance_percent": 52}, "interband_ε2": {"0.5 eV": 3.2, "0.75 eV": 9.3, "1 eV": 17, "1.25 eV": 20, "1.5 eV": 31, "2 eV": 32, "3 eV": 26, "5 eV": 8.8}, "colour_CIELAB": {"L*": 79, "a*": 5, "b*": 1, "C*": 5}, "sunlight_absorbed_by_an_opaque_piece_percent": 45, "daylight_through_a_10_nm_film_percent": 17, "width_of_hyperbolic_range_eV": 0.0, "absorption_of_a_small_sphere_in_water_um2_per_um3": {"400 to 700 nm": 9.2, "700 to 1350 nm": 2.3}, "mean_interband_ε2_from_800_to_2500_nm": 16}, "ground_state": {"method": "r²SCAN", "program": "dft", "energy_above_hull_meV_per_atom": 0, "magnetic_order": "none"}, "notes_on_the_results": {"notes": ["The free electrons' plasma energy is 3.20 eV (3.2 across c and 3.1 along c). The mean ε₁ first rises through zero at 0.54 eV, but with an ε₂ of 9.6 that is too damped to count as a plasmon. The lowest zero that is sharp, or has little loss, is the plasmon at 9.53 eV.", "Up to 8 eV, the mean ε₂ of the transitions between bands has local peaks of 39 at 1.8 eV and 27 at 3.1 eV. It is already over 1 at 0.3 eV, the lowest energy that is looked at, so no onset is given. A clear window, in which it stays under 1 just above the plasmon, is looked for only where the plasmon lies under 5 eV.", "Between 0.5 and 5 eV, a small sphere of it in water absorbs with its most prominent peak at 0.53 eV, where its cross-section for each volume is 5.5 μm² per μm³ and ε is −2.9 + 8.6i for the polarisation that absorbs most. By 5 eV that cross-section has risen further, to 61. The sphere's plasmon needs ε₁ near −3.5 and a small ε₂."]}, "run_times": {"this_property": ["r²SCAN single point with independent-particle optics (12 atoms, 324 k-points, 162-point k-mesh for the optics, 219 bands, k·p interpolation between the k-points): 4.1 min on 4 vCPUs (AMD EPYC)."]}}